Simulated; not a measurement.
{"material": "amorphous Ta₅₁Ga₄₉ oxide", "family": "optical oxide films and glasses", "design": {"base": "Ta", "second": "Ga", "second_percent": 49, "third": null, "third_percent": 0, "fourth": null, "fourth_percent": 0}, "nominal_atomic_percent": {"Ga": 16.28, "O": 66.78, "Ta": 16.94}, "method": "The learned potential PET-MAD-S 1.6 cooled 6 melts of about 102 atoms (starting temperature 3800 to 4500 K) at 84 to 98 K/ps, with its pressure corrected to DFT's, to 45% of their starting temperature, and then to 300 K in a few ps. r²SCAN+rVV10 then relaxed each glass's atoms and volume at 0 K. Springs kept the hot anions from pairing. So fast a quench leaves more disorder than a real glass has, and the composition may really crystallise or unmix. VASP then calculated the cells in r²SCAN+rVV10 at one k-point, without spin. A cell counts as relaxed if no force is over 0.15 eV/Å. A learned potential proposes how the ions follow a strain or a field, and directions in which it slides are pinned. That can leave one cell's modulus a fifth too high. The moduli are Voigt's averages, an upper bound. Neighbours are counted within 1.32 times the cation's usual distance to its three nearest anions, and their means are over the cations. The mean bond length averages each kind of bond's median. The formation energy is from the elements' crystals and molecules, whose runs had their own cutoff and k-meshes, with no correction. The electrons' responses are plain r²SCAN's. The spectrum is of independent electrons on a finer mesh, with the empty bands raised by HSE06's shift. Tauc's line is fitted where α is 30,000 to 200,000 per cm, and no gap is given where it ends well below the cells' lowest transitions. The index is at 633 nm, from ε∞ in a finite field, with that spectrum's dispersion.", "check_against_measurements": {"summary": "Against measurements on dense films and bulk glasses of oxides and oxynitrides, this method's mean error, and its root-mean-square error in a change, were: density 1% low and 5% (45 cases); Young's modulus 18% low and 21% (29 cases); index 1% high and 3% (34 cases); dielectric constant κ 3% low and 37% (76 cases); Tauc gap 13% low and 23% (31 cases, and 1 with no value). Over amorphous materials of all sorts, they were 1% high and 2% for 50 bond lengths, and 1% high and 13% for 53 coordination numbers. No formation energy or thermal conductivity was compared.", "properties": {"density": {"bar": "met", "least_change_taken_as_resolved": "12%"}, "Young's modulus": {"bar": "missed, with an error in a change of 21% (23% among films), against a bar of 11% and 64% for predicting no change", "least_change_taken_as_resolved": "26%"}, "refractive index": {"bar": "missed, with an error in a change of 4.1% among films, against a bar of 3.5% and 19% for predicting no change", "least_change_taken_as_resolved": "7%"}, "dielectric constant κ": {"bar": "missed, with an error in a change of 37% (45% among films), against a bar of 15% and 90% for predicting no change", "least_change_taken_as_resolved": "57%"}, "Tauc gap": {"bar": "missed, with an error in a change of 23%, against a bar of 9% and 39% for predicting no change", "least_change_taken_as_resolved": "26%"}, "mean bond length": {"bar": "missed, with an error in a change of 2.7% among films, against a bar of 2% and 22% for predicting no change", "least_change_taken_as_resolved": "4%"}, "mean coordination number": {"bar": "missed, with an error in a change of 13% (15% among films), against a bar of 10% and 69% for predicting no change", "least_change_taken_as_resolved": "17%"}}}, "density_g_per_cm3": {"mean": 6.56, "standard_error": 0.071, "cells": 6}, "youngs_modulus_gpa": {"mean": 92.422, "standard_error": 2.812, "cells": 6}, "refractive_index": {"mean": 1.966, "standard_error": 0.005, "cells": 4}, "static_dielectric_constant": {"mean": 13.181, "standard_error": 0.653, "cells": 4}, "tauc_gap_ev": {"mean": 4.791, "standard_error": 0.045, "cells": 4}, "mean_coordination": {"mean": 5.049, "standard_error": 0.02, "cells": 6}, "mean_bond_length_angstrom": {"mean": 1.93, "standard_error": 0.005, "cells": 6}, "formation_energy_ev_per_atom": {"mean": -2.586, "standard_error": 0.007, "cells": 6}, "reuss_lower_bound_on_youngs_modulus_gpa": 77.305, "neighbours": {"Ga": {"O": {"number": 4.47, "median_distance_angstrom": 1.884}}, "O": {"Ga": {"number": 1.09, "median_distance_angstrom": 1.884}, "Ta": {"number": 1.422, "median_distance_angstrom": 1.966}}, "Ta": {"O": {"number": 5.606, "median_distance_angstrom": 1.966}}}, "spectrum": {"note": "Near and below the gap it includes the defect states that so fast a quench leaves.", "photon_energy_ev": [3.8, 4.3, 4.8, 5.3, 5.8, 6.3, 6.8, 7.3, 7.8], "epsilon_2": [0.0, 0.0, 0.026, 0.395, 1.376, 3.087, 4.192, 4.558, 4.413]}, "notes_on_the_results": {"remarks": ["HSE06's highest filled and lowest empty levels at Γ, which may be a defect's, lie 4.54, 4.95, 4.67, 4.82 eV apart in the cells. It puts the six levels on each side of the gap 1.12 eV further apart, on average, than r²SCAN does.", "Tauc's line is fitted to the cells' mean r²SCAN spectrum of independent electrons, raised by that much, where α is 30,000 to 200,000 cm⁻¹. α first reaches 10,000 cm⁻¹ at 5.05 eV and 100,000 cm⁻¹ at 5.60 eV.", "The cells' own indices are 1.964, 1.960, 1.958, 1.980, and those cells' mean density is 6.457 g/cm³."]}, "run_times": ["melt and quench on the learned potential PET-MAD-S 1.6 (with VASP's single points, to correct its pressure), 6 runs (102 to 103 atoms): 2,753 to 5,560 s each on 16 vCPUs (AMD EPYC).", "r²SCAN+rVV10 relaxation in VASP, 6 runs (102 to 103 atoms): 874 to 6,448 s each on 16 vCPUs (AMD EPYC).", "r²SCAN response to a field in VASP, 4 runs (102 to 103 atoms): 1,883 to 3,687 s each on 16 vCPUs (AMD EPYC, Intel Xeon).", "r²SCAN+rVV10 force constants in VASP, 4 runs (102 to 103 atoms): 1,232 to 1,575 s each on 16 vCPUs (AMD EPYC, Intel Xeon).", "r²SCAN+rVV10 elastic constants in VASP, 6 runs (102 to 103 atoms): 2,479 to 7,271 s each on 16 vCPUs (AMD EPYC, Intel Xeon).", "HSE06 levels in VASP, 4 runs (102 to 103 atoms): 252 to 592 s each on 16 vCPUs (AMD EPYC, Intel Xeon).", "r²SCAN optical spectrum in VASP, 4 runs (102 to 103 atoms): 1,300 to 2,788 s each on 16 vCPUs (AMD EPYC, Intel Xeon)."]}